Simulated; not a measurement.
{"formula": "BaSnTeO6", "space_group": "P-31c", "property": "Seebeck coefficient against doping and temperature", "of": {"carriers": "electrons"}, "method": {"name": "Boltzmann equation at a constant relaxation time, on r²SCAN's bands with spin–orbit coupling", "program": "The DFT code and BoltzTraP2 26.3.1", "known_error": "In our only tests with gaps over 1 eV in r²SCAN, on three oxides and TiCoSb, whose gaps reach 2.2 eV, it fell short of all 14 measured coefficients, typically by a third. Our checks add no k-points between the lines that a note describes, so a value can occasionally be off by several times what they show, above all where many bands cross near an edge, as in a supercell."}, "notes": ["Each mass is that of one parabolic band with as many electrons and the same conductivity or Seebeck coefficient.", "The values without an axis are for grains of all orientations side by side.", "While one sign of carrier conducts, the coefficient depends on how the relaxation time changes with energy, and not on its length. The second set of values has scattering in proportion to the density of states, which in doped crystals missed measurements by more, nearly always falling short, and sometimes had the wrong sign.", "The highest power factor is sought among the dopings of 10¹⁷ to 10²¹ per cm³ that give the coefficient the carriers' own sign, and leave the Fermi level within 0.5 eV of the gap.", "Doping only moves the Fermi level in the static crystal's bands, which is crude at 10²¹ per cm³. Phonon drag and polarons are left out, and whether the crystal can be so doped or so heated isn't calculated.", "The remaining notes are on the crystal's structure and ground state.", "The gap in r²SCAN is typically 20 to 30% too narrow, by our tests."], "values": {"net_doping_per_cm3": [1e+18, 1e+19, 1e+20, 1e+21], "seebeck_coefficient_microvolt_per_K": {"300 K": [-395, -206, -66, null], "600 K": [-487, -292, -121, null], "900 K": [-542, -345, -163, null]}, "seebeck_coefficient_with_scattering_by_density_of_states_microvolt_per_K": {"300 K": [-348, -163, -39, null], "600 K": [-436, -242, -79, null], "900 K": [-487, -291, -113, null]}, "seebeck_coefficient_by_axis_microvolt_per_K": {"a": {"300 K": [-396, -206, -66, null], "600 K": [-488, -293, -122, null], "900 K": [-544, -347, -165, null]}, "c": {"300 K": [-394, -205, -64, null], "600 K": [-485, -289, null, null], "900 K": [-536, -339, -155, null]}}, "conductivity_over_relaxation_time_1e18_per_ohm_m_s": {"300 K": [0.059, 0.59, 5.4, null], "600 K": [0.056, 0.56, 5.3, null], "900 K": [0.053, 0.53, 5.1, null]}, "conductivity_over_relaxation_time_by_axis_1e18_per_ohm_m_s": {"a": {"300 K": [0.066, 0.66, 6.1, null], "600 K": [0.063, 0.63, 6.0, null], "900 K": [0.06, 0.6, 5.7, null]}, "c": {"300 K": [0.045, 0.45, 4.1, null], "600 K": [0.043, 0.42, 3.9, null], "900 K": [0.04, 0.39, 3.7, null]}}, "fermi_level_above_the_conduction_band_bottom_eV": {"300 K": [-0.05, 0.02, 0.16, null], "600 K": [-0.16, -0.04, 0.14, null], "900 K": [-0.29, -0.11, 0.11, null]}, "conductivity_mass_in_electron_masses": {"300 K": [0.48, 0.48, 0.52, null], "600 K": [0.5, 0.5, 0.53, null], "900 K": [0.53, 0.53, 0.56, null]}, "seebeck_mass_in_electron_masses": {"300 K": [0.47, 0.47, 0.48, null], "600 K": [0.48, 0.48, 0.49, null], "900 K": [0.48, 0.49, 0.49, null]}, "highest_power_factor_over_relaxation_time_1e10_W_per_m_K2_s": {"300 K": 2.8, "600 K": 7.7, "900 K": 14}, "doping_at_that_power_factor_per_cm3": {"300 K": 3e+19, "600 K": 8e+19, "900 K": 1e+20}, "seebeck_coefficient_at_that_power_factor_microvolt_per_K": {"300 K": -134, "600 K": -135, "900 K": -142}, "gap_of_these_bands_eV": 3.55}, "structure": {"cell": {"a": 5.353, "c": 11.553}, "sites": [["Ba", "2b", 0, 0, 0], ["Sn", "2c", "1/3", "2/3", 0.25], ["Te", "2d", "2/3", "1/3", 0.25], ["O", "12i", 0.0185, 0.3924, 0.6536]], "relaxed_in": "r²SCAN", "starting_structure": "a calculated one from the Alexandria database"}, "ground_state": {"method": "r²SCAN", "program": "dft", "energy_above_hull_meV_per_atom": 0, "magnetic_order": "none"}, "notes_on_the_results": {"notes": ["The bands have a gap of 3.55 eV, against a gap of 3.54 eV without spin–orbit coupling.", "Within 0.3 eV of their bottom, the conduction bands have minima at Γ (one valley).", "The sums count the calculated bands' states within 1.2 eV of the band edges, with BoltzTraP2's limit on the Fermi function's argument (fd._FD_XMAX) set to 60. For the second set, our script finds the mean squared velocity at each energy in bins of 0.005 meV, on up to eight randomly shifted k-meshes.", "BoltzTraP2 interpolated the bands from 109 k-points that symmetry leaves distinct, and misses further points near the edges by about 3 meV. The crystal's lattice planes lie up to 11.6 Å apart, so each k-point near a band edge was put on a line of 16 across the zone, at right angles to those planes. As a check, the sums were repeated with lines of half as many, and with a Fourier series that is smoother from one line to the next, each time with other random shifts. That changes the given tables of Seebeck coefficients and conductivities by 5% or less, with a coefficient's size taken as at least 86 μV/K and at most 500. Any that it changes by over 5%, or doesn't give, is null, as is an axis's coefficient wherever its conductivity is. So is any mass or power factor that rests on one, or itself changes by over 10%, or whose best doping isn't settled.", "A Seebeck coefficient is also null where the Fermi level would lie over 0.5 eV beyond the gap, which wasn't calculated."]}, "run_times": {"this_property": ["r²SCAN+SOC single point with band energies, 2 runs (18 atoms, 48 k-points): 18 s (bands at 28 k-points) and 28 s (bands at 47 k-points) on 16 vCPUs (Intel Xeon).", "r²SCAN+SOC single point with band energies (18 atoms, 48 k-points, bands at 80 k-points): 40 s on 16 vCPUs (Intel Xeon).", "BoltzTraP2, band interpolation and Boltzmann transport, 3 runs (18 atoms, 20 bands): from 24 s (57 irreducible k-points) to 30 s (109 irreducible k-points) on 4 vCPUs (Intel Xeon), summing to 78 s.", "BoltzTraP2, band interpolation and search for valleys (18 atoms, 20 bands, 35 irreducible k-points): 2 s on 4 vCPUs (Intel Xeon).", "Together these used 28 vCPU-minutes."]}}